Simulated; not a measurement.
{"formula": "Mn3Pd7", "space_group": "C2/m", "property": "surface energy and work function", "of": {"face": "(0 0 1)", "termination": "half a plane of Mn, with Pd at 0.62 Å and Pd at 1.01 Å beneath it as cut"}, "method": {"name": "r²SCAN on a slab", "program": "dft", "known_error": "In our r²SCAN tests on four faces of Fe and Ni, work functions were 0.25 to 1.0 eV too low, and Fe's mean surface energy matched measurement; other magnets' are untested."}, "notes": ["The slab was started in the crystal's magnetic order, and no other was tried at the face.", "The surface stress is rough: in our test on one face of a metal, it went from 0.8 to 1.9 N/m with the mesh and the thickness.", "The moments are sizes, for each element's outermost atoms, however deep those lie. Each is within a sphere whose radius is about 0.4 of its atom's shortest bond, so a change in that bond at the face changes the value by that alone.", "The cut leaves half of one plane on each side, and a face that ends in a whole plane can have very different values.", "The cut breaks 28.9 Mn–Pd (2.73 to 2.82 Å) and 28.9 Pd–Pd (2.75 to 2.82 Å) bonds per nm², for the two new faces together.", "The slab is bare and stoichiometric. A learned potential (PET-OMat) chose its cut and starting positions, from which r²SCAN relaxed it. A reconstruction may have been missed, and no other thickness was tried.", "The remaining notes are on the crystal's structure and ground state.", "r²SCAN can give a metal moments that are too large, or that the real one lacks, and can choose the wrong order."], "structure": {"cell": {"a": 14.05, "b": 3.941, "c": 5.501, "beta": 102.68}, "sites": [["Mn", "2a", 0, 0, 0], ["Mn", "4i", 0.1954, 0, 0.6119], ["Pd", "2c", 0, 0, 0.5], ["Pd", "4i", 0.2028, 0, 0.1146], ["Pd", "4i", 0.3949, 0, 0.6848], ["Pd", "4i", 0.4023, 0, 0.1879]], "relaxed_in": "r²SCAN", "starting_structure": "a calculated one from the Open Quantum Materials Database", "slab": {"atoms": 40, "thickness_A": 10.7, "surface_cell": {"a": 3.94, "b": 14.05, "gamma": 90.0}}}, "values": {"surface_energy_J_per_m2": 1.79, "work_function_eV": 4.4, "tensile_surface_stress_averaged_over_directions_N_per_m": 1.0, "outer_atoms_move_out_from_slab_middle_A": {"Mn": -0.26}, "moment_within_spheres_of_topmost_atoms_μB": {"Mn": 4.29}, "their_moment_within_spheres_in_the_crystal_μB": {"Mn": 4.19}}, "ground_state": {"method": "r²SCAN", "program": "dft", "energy_above_hull_meV_per_atom": 8, "magnetic_order": "antiferromagnetic"}, "notes_on_the_results": {"notes": ["Another cut of this face gives 1.79 J/m², as the mean of its two sides."]}, "run_times": {"this_property": ["The learned potential PET-OMat, first guess at the structure, which DFT may not use (20 atoms): 8 s on 4 vCPUs (Intel Xeon).", "The learned potential PET-OMat, screening and relaxations of candidate slabs, 3 runs (at most 96 atoms): from 29 s (1 face) to 2.7 min (13 faces) on 16 vCPUs, summing to 4.7 min.", "r²SCAN relaxation in a fixed cell, 4 runs (spin-polarised, cell with vacuum): from 47 s (20 atoms, 70 k-points, 4 steps) to 3.5 min (60 atoms, 21 k-points, 6 steps) on 16 vCPUs (AMD EPYC), summing to 8.2 min.", "r²SCAN single point, 7 runs (spin-polarised): from 52 s (20 atoms, 700 k-points) to 3.0 min (40 atoms, 56 k-points, cell with vacuum) on 16 vCPUs (AMD EPYC), summing to 13 min.", "Together these used 6.8 vCPU-hours.", "These runs were for 4 cuts of its faces together."]}}